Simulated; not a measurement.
{"formula": "MgNb4Pt5", "space_group": "P4/mmm", "property": "Bader charges", "method": {"name": "r²SCAN, with Bader's analysis of the density", "program": "our DFT code", "known_error": "In our tests on over 100 crystals, our DFT code's and VASP's mean charges of an element differed by 0.01 e in the median, and by about 0.3 e at most, in perchlorates, where our DFT code's match a calculation with all the electrons."}, "notes": ["Sites are numbered by element in the order of the structure's list, and are given only where an element's atoms differ by 0.05 e or more.", "A Bader charge is not an oxidation state: in a salt it's usually smaller, and in an alloy it also counts how the atoms share the space.", "Our own script averages the atoms' charges, and gives any maximum of the density on a bond between two like atoms of a non-metal or metalloid to those atoms.", "Electrons between the atoms, as in an electride, count as an atom's unless the density has a maximum there.", "The values leave out spin–orbit coupling."], "structure": {"cell": {"a": 2.827, "c": 20.026}, "sites": [["Mg", "1a", 0, 0, 0], ["Nb", "2g", 0, 0, 0.194], ["Nb", "2g", 0, 0, 0.3981], ["Pt", "1d", 0.5, 0.5, 0.5], ["Pt", "2h", 0.5, 0.5, 0.0953], ["Pt", "2h", 0.5, 0.5, 0.2958]], "relaxed_in": "r²SCAN", "starting_structure": "a calculated one from the Alexandria database"}, "values": {"mean_charges_e": {"Mg": 1.6, "Nb": 1.15, "Pt": -1.24}, "charges_of_unlike_sites_e": {"Pt1": -1.14, "Pt2": -1.4, "Pt3": -1.14}, "mean_basin_volumes_Å3": {"Mg": 5.2, "Nb": 13.2, "Pt": 20.4}}, "ground_state": {"method": "r²SCAN", "program": "our DFT code", "energy_above_hull_meV_per_atom": 5, "magnetic_order": "none"}, "run_times": {"this_property": ["Our DFT code, r²SCAN single point with Bader charges (10 atoms, 576 k-points): 26 s on 4 vCPUs (AMD EPYC)."]}}